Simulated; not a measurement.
{"material": "amorphous Ge₂₅Te₆₆Se₉", "family": "selector and phase-change alloys", "design": {"base": "Te", "second": "Se", "second_percent": 9, "third": "Ge", "third_percent": 25, "fourth": null, "fourth_percent": 0}, "nominal_atomic_percent": {"Ge": 25.0, "Se": 9.0, "Te": 66.0}, "method": "One cell of this glass, which learned potentials quenched from the melt and DFT then relaxed. One cell's values scatter about the glass's. The melts were cooled under a load, which was chosen to bring six trial glasses near their measured densities. So fast a quench leaves more disorder than a real glass has, and the composition may really crystallise or unmix. VASP then calculated the cells in r²SCAN+rVV10 at one k-point, without spin. A cell counts as relaxed if no force is over 0.15 eV/Å. A learned potential proposes how the ions follow a strain or a field, and directions in which it slides are pinned. That can leave one cell's modulus a fifth too high. The moduli are Voigt's averages, an upper bound. Neighbours are counted within 0.4 Å of the sum of their covalent radii but not across four-membered rings, and their means are over the atoms. The mean bond length averages each kind of bond's median. The formation energy is from the elements' crystals and molecules, whose runs had their own cutoff and k-meshes, with no correction. The electrons' responses are plain r²SCAN's. The spectrum is of independent electrons on a finer mesh, with the empty bands raised by HSE06's shift. Tauc's line is fitted where α is 100,000 to 400,000 per cm. The index is at 1550 nm, from that spectrum alone. The index leaves out the defects' absorption, below the Tauc gap or under 0.25 eV in r²SCAN. A nearly gapless cell's index can be a fifth from the others'.", "check_against_measurements": {"summary": "Against measurements on chalcogenide films and glasses, this method's mean error, and its root-mean-square error in a change, were: density 3% low and 4% (32 cases, and 1 with no value); Young's modulus 14% low and 20% (32 cases); index 7% high and 11% (18 cases); dielectric constant κ 4% high and 24% (8 cases, and 2 with no value); Tauc gap 22% low and 29% (27 cases). Over amorphous materials of all sorts, they were 1% high and 2% for 50 bond lengths, and 1% high and 13% for 53 coordination numbers. Between like materials the Tauc gap did no better than predicting no change. There were too few cases to judge dielectric constant κ. No formation energy or thermal conductivity was compared.", "properties": {"density": {"bar": "met", "least_change_taken_as_resolved": "10%"}, "Young's modulus": {"bar": "missed, with an error in a change of 20%, against a bar of 13% and 44% for predicting no change", "least_change_taken_as_resolved": "22%"}, "refractive index": {"bar": "missed, with an error in a change of 11%, against a bar of 3.5% and 22% for predicting no change", "least_change_taken_as_resolved": "13%"}, "mean bond length": {"bar": "missed, with an error in a change of 2.7% among films, against a bar of 2% and 22% for predicting no change", "least_change_taken_as_resolved": "4%"}, "mean coordination number": {"bar": "missed, with an error in a change of 13% (15% among films), against a bar of 10% and 69% for predicting no change", "least_change_taken_as_resolved": "17%"}}, "failed": {"Tauc gap, between like materials": "an error in a change of 29%, against a bar of 9% and 24% for predicting no change"}}, "atoms_in_the_cell": {"Ge": 25, "Se": 9, "Te": 66}, "density_g_per_cm3": 5.263, "youngs_modulus_gpa": 19.749, "mean_coordination": 2.54, "mean_bond_length_angstrom": 2.648, "formation_energy_ev_per_atom": 0.037, "bulk_modulus_gpa": 13.539, "shear_modulus_gpa": 7.856, "failures": [], "structure_from_the_learned_potential": {"cubic_cell_side_angstrom": 15.002, "positions_angstrom": {"Ge": [[11.545, 10.31, 0.156], [9.58, 6.748, 10.255], [10.065, 9.187, 4.925], [6.388, 0.605, 5.928], [9.767, 0.914, 7.24], [6.091, 5.706, 11.494], [14.533, 8.163, 0.888], [11.914, 12.902, 12.55], [1.044, 3.224, 9.663], [14.207, 0.549, 11.065], [10.706, 12.259, 6.912], [9.879, 4.935, 6.545], [9.645, 9.957, 8.565], [1.575, 1.13, 13.367], [4.514, 8.787, 12.354], [3.393, 8.228, 3.534], [11.989, 4.408, 9.846], [4.254, 12.524, 11.113], [11.505, 1.411, 13.355], [2.864, 2.245, 6.298], [0.636, 11.911, 10.173], [1.291, 11.727, 3.762], [6.381, 0.437, 9.48], [14.876, 0.345, 4.902], [3.71, 14.523, 3.132]], "Se": [[12.744, 10.785, 13.156], [8.769, 12.153, 8.269], [7.753, 14.098, 4.704], [2.18, 13.652, 10.644], [11.915, 10.47, 7.934], [11.817, 1.339, 10.999], [11.769, 14.326, 6.943], [5.616, 14.107, 7.598], [10.226, 11.556, 4.671]], "Te": [[10.738, 7.854, 14.351], [13.689, 2.28, 1.501], [7.32, 5.007, 3.517], [11.505, 2.983, 7.567], [4.641, 1.717, 4.259], [8.438, 8.444, 6.818], [14.253, 4.288, 11.199], [5.354, 5.246, 5.546], [9.32, 9.23, 11.012], [13.378, 7.315, 13.66], [3.534, 5.932, 10.826], [13.232, 13.131, 10.204], [9.143, 3.11, 4.447], [0.868, 11.235, 7.637], [1.43, 12.194, 1.207], [9.004, 1.061, 13.996], [14.976, 4.903, 6.173], [2.703, 6.007, 2.323], [12.223, 3.636, 14.554], [12.871, 13.431, 2.444], [5.199, 2.702, 8.96], [0.627, 8.46, 7.943], [11.662, 0.829, 3.085], [3.304, 2.283, 0.238], [1.983, 5.106, 8.033], [4.943, 9.571, 1.881], [12.424, 8.163, 5.471], [4.695, 7.887, 5.774], [7.325, 5.972, 9.191], [5.401, 13.785, 1.26], [9.249, 13.18, 12.079], [11.598, 6.716, 8.57], [4.256, 11.178, 13.363], [14.01, 12.513, 4.89], [11.745, 5.609, 4.655], [5.515, 11.252, 9.283], [14.974, 6.136, 2.483], [6.645, 7.543, 13.254], [13.087, 14.554, 14.212], [6.902, 10.59, 3.454], [9.083, 3.533, 0.393], [10.278, 4.758, 11.836], [2.593, 7.2, 13.251], [1.811, 14.667, 6.775], [10.991, 6.401, 1.951], [8.1, 11.621, 14.138], [1.806, 9.346, 0.417], [8.872, 8.54, 2.708], [6.249, 3.665, 0.035], [10.007, 12.223, 1.006], [1.119, 9.23, 4.375], [4.322, 8.73, 9.743], [14.241, 8.437, 10.315], [6.418, 3.271, 12.333], [1.03, 9.939, 11.773], [3.432, 12.69, 5.036], [13.077, 9.87, 2.169], [7.254, 2.837, 7.008], [2.853, 2.39, 11.31], [1.069, 3.02, 4.384], [7.659, 0.01, 2.314], [5.707, 14.549, 11.844], [14.767, 1.327, 8.384], [1.221, 0.06, 2.464], [0.865, 3.462, 14.586], [8.954, 0.711, 9.826]]}}, "structure_relaxed_by_dft": {"cubic_cell_side_angstrom": 15.116, "positions_angstrom": {"Ge": [[11.525, 10.346, 0.046], [9.897, 6.625, 10.386], [10.094, 9.035, 5.093], [6.61, 0.864, 5.816], [9.631, 0.712, 7.093], [6.368, 5.656, 11.879], [14.608, 8.385, 0.905], [12.229, 13.045, 12.621], [1.061, 3.182, 9.816], [14.43, 0.471, 10.996], [10.658, 12.196, 6.907], [9.918, 4.891, 6.443], [9.783, 9.831, 8.646], [1.49, 1.097, 13.347], [4.672, 8.861, 12.409], [3.249, 8.34, 3.719], [12.106, 3.98, 9.932], [4.242, 12.593, 11.077], [11.908, 1.479, 13.381], [2.882, 2.327, 6.387], [0.603, 11.834, 10.233], [1.212, 11.85, 3.802], [6.418, 0.551, 9.361], [14.912, 0.499, 5.004], [3.617, 14.607, 3.3]], "Se": [[12.818, 10.842, 13.206], [8.757, 11.979, 8.31], [8.211, 14.998, 4.32], [2.086, 13.628, 10.774], [12.013, 10.482, 7.872], [12.02, 1.219, 10.99], [11.64, 14.321, 6.963], [5.968, 14.308, 7.409], [10.174, 11.402, 4.692]], "Te": [[10.838, 7.815, 14.455], [14.148, 2.319, 1.405], [6.949, 6.318, 4.376], [11.437, 2.695, 7.087], [4.594, 1.736, 4.262], [8.491, 8.194, 7.029], [14.413, 4.156, 11.405], [5.015, 5.355, 6.28], [9.853, 9.123, 11.135], [13.497, 7.49, 13.756], [3.823, 5.845, 11.021], [13.381, 13.143, 10.181], [8.408, 3.988, 4.088], [0.799, 11.153, 7.7], [1.313, 12.288, 1.215], [9.4, 1.223, 13.976], [15.014, 4.969, 6.374], [2.692, 6.199, 2.293], [12.68, 3.683, 14.629], [12.636, 13.591, 2.728], [5.142, 2.791, 8.986], [0.653, 8.388, 8.068], [12.217, 1.131, 3.261], [3.515, 1.63, 0.002], [1.928, 5.103, 8.214], [4.828, 9.798, 2.193], [12.513, 8.148, 5.57], [4.159, 8.047, 6.122], [7.519, 5.988, 9.508], [5.251, 13.681, 1.453], [9.744, 13.611, 11.92], [11.747, 6.386, 8.573], [4.366, 11.279, 13.344], [14.086, 12.697, 4.973], [11.973, 5.549, 4.659], [5.406, 11.268, 9.228], [15.075, 6.249, 2.371], [6.76, 7.664, 13.506], [13.425, 14.674, 14.293], [6.982, 10.43, 3.743], [9.55, 3.562, 0.475], [10.517, 4.691, 12.038], [2.806, 7.151, 13.241], [1.748, 14.861, 6.978], [11.241, 6.391, 2.013], [8.311, 11.893, 13.61], [1.784, 9.577, 0.457], [8.956, 8.425, 2.806], [6.769, 4.034, 0.569], [9.753, 12.084, 0.786], [0.9, 9.362, 4.341], [4.392, 8.724, 9.799], [14.179, 8.357, 10.288], [5.98, 3.376, 13.154], [0.895, 9.825, 11.785], [3.333, 12.812, 5.187], [13.01, 10.039, 2.141], [7.122, 3.196, 6.93], [2.894, 1.944, 11.142], [0.995, 3.144, 4.507], [7.171, 0.436, 2.036], [5.828, 14.585, 11.668], [14.822, 1.424, 8.371], [1.176, 0.086, 2.574], [1.486, 3.452, 14.709], [8.91, 1.093, 9.705]]}}, "run_times": ["melt and quench on a learned NEP in LAMMPS, and an anneal on PET-MAD-S 1.6, 6 runs (100 atoms): 846 to 1,063 s each on 4 vCPUs (AMD EPYC).", "r²SCAN+rVV10 relaxation in VASP, 6 runs (100 atoms): 739 to 3,004 s each on 16 vCPUs (AMD EPYC).", "r²SCAN response to a field in VASP, 3 runs (100 atoms): 1,398 to 4,991 s each on 16 vCPUs (AMD EPYC, Intel Xeon).", "r²SCAN+rVV10 force constants in VASP, 3 runs (100 atoms): 581 to 1,120 s each on 16 vCPUs (AMD EPYC, Intel Xeon).", "r²SCAN+rVV10 elastic constants in VASP, 6 runs (100 atoms): 825 to 1,667 s each on 16 vCPUs (AMD EPYC, Intel Xeon).", "HSE06 levels in VASP, 4 runs (100 atoms): 206 to 253 s each on 16 vCPUs (AMD EPYC, Intel Xeon).", "r²SCAN optical spectrum in VASP, 4 runs (100 atoms): 534 to 1,012 s each on 16 vCPUs (AMD EPYC).", "r²SCAN response to a field in VASP, with no result: 74 s on 16 vCPUs (Intel Xeon)."]}